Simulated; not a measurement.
{"property": "core-level binding energies and their shifts (XPS)", "surface": "bare Pd(111)", "species": "What this step leaves on the surface.", "step": "Dissociative adsorption, on bare Pd(111): N₂H₄ dissociates at a bond to H", "equation": "N₂H₄ → NHNH₂* + H*", "notation": "A star marks what is bound to the surface.", "molecules": ["N₂H₄, hydrazine"], "structure_from": "r²SCAN+rVV10 in our DFT code relaxed it, after a search with a learned potential. Nothing here shows that the step occurs, and the product may have lower forms.", "series": ["Core levels after a step on several surfaces: N₂H₄ dissociates at a bond to H, changing the surface", "Core levels after a step on bare Pd(111): HY dissociates at a bond to H, changing the molecule HY"], "slab": "The slab was cut from the bulk crystal, with 4 atomic layers. The lowest 2 are held at the bulk's places. Here its cell has 64 Pd, 2 N and 4 H in all, on 1.05 nm², which makes 0.95 of the added species per nm².", "definition": "A binding energy is the energy that takes one electron out of that atom's core shell, with the other electrons relaxed and the nuclei held, as in the main line of an X-ray photoelectron spectrum (XPS). It counts from the Fermi level. For a shift from a gas, the clean face's work function is added. A shift is this line less the other, so that a positive one is a higher binding energy. Its initial-state part is the change in the depth of the shell's Kohn–Sham level without a hole, and its final-state part is the rest, which is negative where the hole is better screened. Satellites, multiplets and vibrations are left out.", "method": "Plane-wave PAW DFT in VASP 6.6.1, in r²SCAN, RPBE and PBEsol, all on that one structure, with a cutoff of 450 eV, real-space projectors, Gaussian smearing of 0.15 eV, a shifted 3×3 mesh, and the Coulomb kernel cut off across the vacuum. The PAW files are Pd, N_GW and H. Each energy is the difference of two self-consistent total energies, with and without the hole (ΔSCF). The hole is spherical and has no spin, and the rest of the core is frozen. The runs have no spin. The electron goes to the Fermi level. Our own classical correction, for a charge and its mirror image with the calculated dipole, takes out the repulsion of the hole's periodic images. Charges are Bader's, from critic2, and count the hole's own. They're only a rough guide to a shift, since a hole makes its atom's basin swell, and the border between two atoms of one element moves easily. So a species' gain of Bader electrons overstates what the hole draws from the slab, most of all where its atom is bonded to the surface. A bond here is a distance within about 0.4 Å of the sum of two covalent radii.", "scale": "The calculation gives only differences, so each functional is made to match one measured line of each element, which no shift depends on: N 1s at 405.52 eV in NH3 gas (as given by Jana and Herbert, 2023); Pd 3d5/2 at 335.08 eV from the Fermi level in palladium (as given by NIST Technical Note 1289).", "known_errors": "Our lab check was on faces of metals, clean and with atoms or small molecules. r²SCAN missed 19 measured shifts of the substrate's own top atoms by 0.07 eV on average, or 20% of their mean size (RPBE by 0.06 eV and PBEsol by 0.06 eV), and by 0.1 at most, and had the right sign in 15 of the 15 of 0.2 eV or more. It missed 34 binding energies by 0.20 eV on average, or 0.05% (RPBE by 0.26 eV and PBEsol by 0.27 eV), and by 0.7 at most. In a change of those from one species or surface to another it missed by 0.29 eV, or 23% of the changes' mean size. That met our own marks. On the molecules by which we chose the PAW files, r²SCAN's shifts differed on average from those of all-electron PySCF, whose whole core relaxes, by 0.04 eV for N (1%; 8 molecules; 0.02 eV in the final-state part alone) and 0.12 eV for Pd (in a shift of only 0.0; 2 molecules; 0.01 eV in the final-state part alone). In tests on Al, Cu or Ru, a line moved by 0.02 eV on average and 0.07 at most with the holes twice as far apart, at the same coverage (6 holes, in PBEsol); by 0.01 eV on average and 0.02 at most with a finer k-mesh (6 holes, in PBEsol); by 0.04 eV on average and 0.14 at most with a cutoff of 600 eV and exact projectors (6 holes, in r²SCAN). At the top of a tall species the holes' distance moved one by 0.11 eV. No thicker slab of a metal was tested. No shift of a surface species from a free molecule was checked against measurements, and such a one also has the error of the face's vacuum level. The lines are for this coverage, and include the field of the species in the other cells. In three PBEsol tests outside metals, a quarter of the coverage moved a line by 0.14 to 0.37 eV, or 14 to 27% of the species' change to the vacuum level. A line also depends on its structure: bonds 0.02 Å shorter moved one molecule's Hf 4f by 0.22 eV.", "substrate": {"about": "Its own lines are of a hole in a supercell of 64 atoms of the bulk crystal, at the slab's calculated lattice. The scales' crystals have lattices of their own, so even a pure metal's line can differ a little from the one that sets its scale.", "binding_energy_eV": {"Pd 3d5/2": {"r²SCAN": 335.09, "RPBE": 335.09, "PBEsol": 335.09}}, "clean_face's_work_function_eV": {"r²SCAN": 5.28, "RPBE": 5.08, "PBEsol": 5.4}, "work_function_with_the_species_in_r²SCAN_eV": 4.56}, "lines": [{"line": "N 1s", "atom": "N1", "which_is": "N in H3N2, bonded to H and N, and to Pd of the surface", "atoms_like_it_with_itself": 1, "bond_lengths_ang": {"H": [1.03], "N": [1.41], "surface Pd": [2.03]}, "height_over_the_clean_face's_outermost_heavy_atom_ang": 2.0, "binding_energy_eV": {"r²SCAN": 398.03, "RPBE": 398.08, "PBEsol": 398.17}, "shifts": [{"from": "free N2H4's N bonded to 2 H and N", "eV": {"r²SCAN": -2.65, "RPBE": -2.78, "PBEsol": -2.44}, "initial-state_part_in_r²SCAN_eV": 2.12, "final-state_part_in_r²SCAN_eV": -4.77}], "in_r²SCAN": {"bader_charge_without_and_with_the_hole_e": [-0.56, -0.78], "species'_gain_of_bader_electrons_with_the_hole": 0.79, "correction_for_the_hole's_images_already_included_eV": -0.01}}, {"line": "N 1s", "atom": "N2", "which_is": "N in H3N2, bonded to 2 H and N, and to Pd of the surface", "atoms_like_it_with_itself": 1, "bond_lengths_ang": {"H": [1.02, 1.02], "N": [1.41], "surface Pd": [2.12]}, "height_over_the_clean_face's_outermost_heavy_atom_ang": 2.1, "binding_energy_eV": {"r²SCAN": 400.23, "RPBE": 400.25, "PBEsol": 400.28}, "shifts": [{"from": "free N2H4's N bonded to 2 H and N", "eV": {"r²SCAN": -0.45, "RPBE": -0.6, "PBEsol": -0.33}, "initial-state_part_in_r²SCAN_eV": 3.63, "final-state_part_in_r²SCAN_eV": -4.08}], "in_r²SCAN": {"bader_charge_without_and_with_the_hole_e": [-0.78, -0.98], "species'_gain_of_bader_electrons_with_the_hole": 0.69, "correction_for_the_hole's_images_already_included_eV": -0.01}}, {"line": "Pd 3d5/2", "atom": "Pd3", "which_is": "surface Pd bonded to 9 Pd, and to N of the species", "atoms_like_it_with_itself": 2, "bond_lengths_ang": {"Pd": "2.72 to 2.82", "species N": [2.12]}, "height_over_the_clean_face's_outermost_heavy_atom_ang": 0.1, "binding_energy_eV": {"r²SCAN": 335.57, "RPBE": 335.51, "PBEsol": 335.51}, "shifts": [{"from": "the substrate's own line", "eV": {"r²SCAN": 0.48, "RPBE": 0.42, "PBEsol": 0.42}, "initial-state_part_in_r²SCAN_eV": 0.3, "final-state_part_in_r²SCAN_eV": 0.18}], "in_r²SCAN": {"bader_charge_without_and_with_the_hole_e": [0.1, 0.25], "correction_for_the_hole's_images_already_included_eV": 0.0}}, {"line": "Pd 3d5/2", "atom": "Pd4", "which_is": "surface Pd bonded to H and 9 Pd", "atoms_like_it_with_itself": 3, "bond_lengths_ang": {"H": [1.8], "Pd": "2.73 to 2.81"}, "height_over_the_clean_face's_outermost_heavy_atom_ang": 0.0, "binding_energy_eV": {"r²SCAN": 335.05, "RPBE": 335.02, "PBEsol": 335.0}, "shifts": [{"from": "the substrate's own line", "eV": {"r²SCAN": -0.03, "RPBE": -0.07, "PBEsol": -0.09}, "initial-state_part_in_r²SCAN_eV": -0.31, "final-state_part_in_r²SCAN_eV": 0.28}], "in_r²SCAN": {"bader_charge_without_and_with_the_hole_e": [0.01, 0.2], "correction_for_the_hole's_images_already_included_eV": 0.0}}], "agreement_of_the_functionals": {"shifts_whose_sign_they_agree_on": 3, "shifts_whose_sign_they_disagree_on": 0, "other_shifts_within_0.1_eV_of_zero_in_one_or_more": 1, "their_mean_span": "0.18 eV, or 20% of the shifts' mean size"}, "clean_face's_top_atoms'_binding_energies_in_r²SCAN_eV": ["Pd bonded to 9 Pd, 0.0 Å deep: 334.83", "Pd bonded to 12 Pd, 2.2 Å deep: 335.02"], "structure": {"about": "In Å, with z along the outward normal. The atoms with lines are numbered, and the rest of the species and the slab's nearest atoms follow.", "cell_ang": [[11.004, 0.0, 0.0], [-5.502, 9.529, 0.0], [0.0, 0.0, 20.0]], "atoms": ["N1 0.00 0.00 0.00", "N2 -0.87 -1.10 0.02", "Pd3 -1.20 -1.73 -1.98", "Pd4 -1.19 3.06 -2.02", "H 0.93 -0.39 0.20", "H -1.79 -0.81 0.35", "H -0.53 -1.90 0.54", "H -2.60 2.25 -1.24", "Pd 0.18 0.62 -1.93", "Pd 1.55 3.04 -2.04", "Pd 0.18 5.42 -2.05", "Pd -2.57 5.43 -2.05", "Pd 1.58 -1.75 -2.09", "Pd 0.16 3.83 -4.30", "Pd 0.17 -4.13 -2.05", "Pd -2.58 -4.11 -2.05", "Pd -1.21 -3.29 -4.27", "Pd -1.20 1.45 -4.27", "Pd -3.97 -1.73 -2.06", "Pd -2.58 3.83 -4.30", "Pd -2.63 0.65 -2.05", "Pd -2.58 -0.93 -4.29", "Pd -3.99 3.06 -2.02", "Pd 0.17 -0.93 -4.31", "Pd 2.93 0.66 -2.06"]}, "run_times": ["the ground state of a slab in VASP, in PBEsol and then RPBE and then r²SCAN (70 atoms): 1,992 s on 16 vCPUs (Intel Xeon).", "a core hole of a slab in VASP, in PBEsol and then RPBE and then r²SCAN, 4 runs (70 atoms): 1,358 to 1,879 s each on 16 vCPUs (Intel Xeon)."]}